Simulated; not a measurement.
{"series": "dissociative adsorption, as the crystal changes (reaction: SiH₄(g) → SiH₃* + H*; face: (001)-2×1; cover of the other sites: none; strain: that of growth on Si; at the two atoms of one dimer (bare Ge and bare Ge))", "what_changes": "the crystal", "about": "These values are gathered from the members' own records, and the series may have further members that aren't given here. A pair of members is compared in the methods that have both. The methods disagree on it if two put it in opposite orders, each by more than any stated margin, and it's otherwise too close to tell if one is within that margin. Signs are counted likewise. A percentage is null where the mean size is within the margin. Agreement between methods doesn't show that they're right.", "quantities": [{"quantity": "the barrier from the lowest earlier minimum on the surface to the saddle, in eV", "methods_and_checks": ["Plane-wave PAW DFT on slabs in the DFT code, with no zero-point terms. A learned potential proposed the structures, r²SCAN+rVV10 converged them, and any other method is a single point on those. This sort of step missed our check against measurements. Against 3 measured activation energies of hydrides' and HCl's sticking on Si(001) and Ge(001), with zero-point terms added and the lowest of our mechanisms for each, r²SCAN+rVV10 was off by 0.33 eV on average (98% of their mean size), and too low in each. On the same structures the error was 0.26 eV (77%) in HSE06-D3(BJ), 0.21 eV (62%) in rev-vdW-DF2, 0.19 eV (57%) in RPBE. An apparent activation energy of sticking is only a rough measure of the saddle's energy from the gas. RPBE has no dispersion term, so can put a state that dispersion binds, as it does a large adsorbed molecule, far too high. The methods' agreement is therefore also counted without it."], "members": [{"member": "Si", "r²SCAN+rVV10": 0.55, "HSE06-D3(BJ)": 0.67, "rev-vdW-DF2": 0.67, "RPBE": 0.51}, {"member": "Si₀.₅Ge₀.₅", "r²SCAN+rVV10": 0.59, "HSE06-D3(BJ)": 0.67, "rev-vdW-DF2": 0.72, "RPBE": 0.75}, {"member": "Si₀.₇₅Ge₀.₂₅", "r²SCAN+rVV10": 0.59, "HSE06-D3(BJ)": 0.7, "rev-vdW-DF2": 0.72, "RPBE": 0.57}], "agreement": {"margin": 0.03, "all methods but RPBE": {"on_each_member's_sign": {"agree": 3, "disagree": 0}, "on_each_pair's_order": {"agree": 0, "disagree": 0, "too_close_to_tell": 3}}, "all methods": {"on_each_member's_sign": {"agree": 3, "disagree": 0}, "on_each_pair's_order": {"agree": 0, "disagree": 0, "too_close_to_tell": 3}}, "HSE06-D3(BJ) against r²SCAN+rVV10": {"on_each_member's_sign": {"agree": 3, "disagree": 0}, "on_each_pair's_order": {"agree": 0, "disagree": 0, "too_close_to_tell": 3}, "mean_difference": 0.103, "mean_absolute_difference_as_percent_of_the_mean_size": 17.9, "mean_absolute_difference_in_changes_between_members_as_percent_of_their_mean_size": null}, "rev-vdW-DF2 against r²SCAN+rVV10": {"on_each_member's_sign": {"agree": 3, "disagree": 0}, "on_each_pair's_order": {"agree": 2, "disagree": 0, "too_close_to_tell": 1}, "mean_difference": 0.127, "mean_absolute_difference_as_percent_of_the_mean_size": 22.0, "mean_absolute_difference_in_changes_between_members_as_percent_of_their_mean_size": null}, "RPBE against r²SCAN+rVV10": {"on_each_member's_sign": {"agree": 3, "disagree": 0}, "on_each_pair's_order": {"agree": 2, "disagree": 0, "too_close_to_tell": 1}, "mean_difference": 0.0333, "mean_absolute_difference_as_percent_of_the_mean_size": 12.7, "mean_absolute_difference_in_changes_between_members_as_percent_of_their_mean_size": null}}}, {"quantity": "the largest rise on the whole way from the reactants to the products, any desorption included, in eV", "methods_and_checks": ["Plane-wave PAW DFT on slabs in the DFT code, with no zero-point terms. A learned potential proposed the structures, r²SCAN+rVV10 converged them, and any other method is a single point on those. This sort of step missed our check against measurements. Against 3 measured activation energies of hydrides' and HCl's sticking on Si(001) and Ge(001), with zero-point terms added and the lowest of our mechanisms for each, r²SCAN+rVV10 was off by 0.33 eV on average (98% of their mean size), and too low in each. On the same structures the error was 0.26 eV (77%) in HSE06-D3(BJ), 0.21 eV (62%) in rev-vdW-DF2, 0.19 eV (57%) in RPBE. An apparent activation energy of sticking is only a rough measure of the saddle's energy from the gas. RPBE has no dispersion term, so can put a state that dispersion binds, as it does a large adsorbed molecule, far too high. The methods' agreement is therefore also counted without it."], "members": [{"member": "Si", "r²SCAN+rVV10": 0.55, "HSE06-D3(BJ)": 0.67, "rev-vdW-DF2": 0.67, "RPBE": 0.69}, {"member": "Si₀.₅Ge₀.₅", "r²SCAN+rVV10": 0.59, "HSE06-D3(BJ)": 0.67, "rev-vdW-DF2": 0.72, "RPBE": 0.83}, {"member": "Si₀.₇₅Ge₀.₂₅", "r²SCAN+rVV10": 0.59, "HSE06-D3(BJ)": 0.7, "rev-vdW-DF2": 0.72, "RPBE": 0.76}], "agreement": {"margin": 0.03, "all methods but RPBE": {"on_each_member's_sign": {"agree": 3, "disagree": 0}, "on_each_pair's_order": {"agree": 0, "disagree": 0, "too_close_to_tell": 3}}, "all methods": {"on_each_member's_sign": {"agree": 3, "disagree": 0}, "on_each_pair's_order": {"agree": 0, "disagree": 0, "too_close_to_tell": 3}}, "HSE06-D3(BJ) against r²SCAN+rVV10": {"on_each_member's_sign": {"agree": 3, "disagree": 0}, "on_each_pair's_order": {"agree": 0, "disagree": 0, "too_close_to_tell": 3}, "mean_difference": 0.103, "mean_absolute_difference_as_percent_of_the_mean_size": 17.9, "mean_absolute_difference_in_changes_between_members_as_percent_of_their_mean_size": null}, "rev-vdW-DF2 against r²SCAN+rVV10": {"on_each_member's_sign": {"agree": 3, "disagree": 0}, "on_each_pair's_order": {"agree": 2, "disagree": 0, "too_close_to_tell": 1}, "mean_difference": 0.127, "mean_absolute_difference_as_percent_of_the_mean_size": 22.0, "mean_absolute_difference_in_changes_between_members_as_percent_of_their_mean_size": null}, "RPBE against r²SCAN+rVV10": {"on_each_member's_sign": {"agree": 3, "disagree": 0}, "on_each_pair's_order": {"agree": 2, "disagree": 0, "too_close_to_tell": 1}, "mean_difference": 0.183, "mean_absolute_difference_as_percent_of_the_mean_size": 31.8, "mean_absolute_difference_in_changes_between_members_as_percent_of_their_mean_size": null}}}, {"quantity": "the saddle's energy from the gas, in eV", "methods_and_checks": ["Plane-wave PAW DFT on slabs in the DFT code, with no zero-point terms. A learned potential proposed the structures, r²SCAN+rVV10 converged them, and any other method is a single point on those. This sort of step missed our check against measurements. Against 3 measured activation energies of hydrides' and HCl's sticking on Si(001) and Ge(001), with zero-point terms added and the lowest of our mechanisms for each, r²SCAN+rVV10 was off by 0.33 eV on average (98% of their mean size), and too low in each. On the same structures the error was 0.26 eV (77%) in HSE06-D3(BJ), 0.21 eV (62%) in rev-vdW-DF2, 0.19 eV (57%) in RPBE. An apparent activation energy of sticking is only a rough measure of the saddle's energy from the gas. RPBE has no dispersion term, so can put a state that dispersion binds, as it does a large adsorbed molecule, far too high. The methods' agreement is therefore also counted without it."], "members": [{"member": "Si", "r²SCAN+rVV10": 0.14, "HSE06-D3(BJ)": 0.14, "rev-vdW-DF2": 0.31, "RPBE": 0.69}, {"member": "Si₀.₅Ge₀.₅", "r²SCAN+rVV10": 0.25, "HSE06-D3(BJ)": 0.25, "rev-vdW-DF2": 0.45, "RPBE": 0.83}, {"member": "Si₀.₇₅Ge₀.₂₅", "r²SCAN+rVV10": 0.2, "HSE06-D3(BJ)": 0.19, "rev-vdW-DF2": 0.39, "RPBE": 0.76}], "agreement": {"margin": 0.03, "all methods but RPBE": {"on_each_member's_sign": {"agree": 3, "disagree": 0}, "on_each_pair's_order": {"agree": 3, "disagree": 0}}, "all methods": {"on_each_member's_sign": {"agree": 3, "disagree": 0}, "on_each_pair's_order": {"agree": 3, "disagree": 0}}, "HSE06-D3(BJ) against r²SCAN+rVV10": {"on_each_member's_sign": {"agree": 3, "disagree": 0}, "on_each_pair's_order": {"agree": 3, "disagree": 0}, "mean_difference": -0.00333, "mean_absolute_difference_as_percent_of_the_mean_size": 1.7, "mean_absolute_difference_in_changes_between_members_as_percent_of_their_mean_size": 9.1}, "rev-vdW-DF2 against r²SCAN+rVV10": {"on_each_member's_sign": {"agree": 3, "disagree": 0}, "on_each_pair's_order": {"agree": 3, "disagree": 0}, "mean_difference": 0.187, "mean_absolute_difference_as_percent_of_the_mean_size": 94.9, "mean_absolute_difference_in_changes_between_members_as_percent_of_their_mean_size": 27.3}, "RPBE against r²SCAN+rVV10": {"on_each_member's_sign": {"agree": 3, "disagree": 0}, "on_each_pair's_order": {"agree": 3, "disagree": 0}, "mean_difference": 0.563, "mean_absolute_difference_as_percent_of_the_mean_size": 286.4, "mean_absolute_difference_in_changes_between_members_as_percent_of_their_mean_size": 27.3}}}, {"quantity": "the adsorption energy, in eV", "methods_and_checks": ["Plane-wave PAW DFT on slabs in the DFT code, with no zero-point terms. A learned potential proposed the structures, r²SCAN+rVV10 converged them, and any other method is a single point on those. This sort of step missed our check against measurements. Against 3 measured activation energies of hydrides' and HCl's sticking on Si(001) and Ge(001), with zero-point terms added and the lowest of our mechanisms for each, r²SCAN+rVV10 was off by 0.33 eV on average (98% of their mean size), and too low in each. On the same structures the error was 0.26 eV (77%) in HSE06-D3(BJ), 0.21 eV (62%) in rev-vdW-DF2, 0.19 eV (57%) in RPBE. An apparent activation energy of sticking is only a rough measure of the saddle's energy from the gas. RPBE has no dispersion term, so can put a state that dispersion binds, as it does a large adsorbed molecule, far too high. The methods' agreement is therefore also counted without it."], "members": [{"member": "Si", "r²SCAN+rVV10": -0.41, "HSE06-D3(BJ)": -0.53, "rev-vdW-DF2": -0.36, "RPBE": 0.17}, {"member": "Si₀.₅Ge₀.₅", "r²SCAN+rVV10": -0.34, "HSE06-D3(BJ)": -0.42, "rev-vdW-DF2": -0.27, "RPBE": 0.09}, {"member": "Si₀.₇₅Ge₀.₂₅", "r²SCAN+rVV10": -0.39, "HSE06-D3(BJ)": -0.51, "rev-vdW-DF2": -0.33, "RPBE": 0.19}], "agreement": {"margin": 0.03, "all methods but RPBE": {"on_each_member's_sign": {"agree": 3, "disagree": 0}, "on_each_pair's_order": {"agree": 2, "disagree": 0, "too_close_to_tell": 1}}, "all methods": {"on_each_member's_sign": {"agree": 0, "disagree": 3}, "on_each_pair's_order": {"agree": 0, "disagree": 2, "too_close_to_tell": 1}}, "HSE06-D3(BJ) against r²SCAN+rVV10": {"on_each_member's_sign": {"agree": 3, "disagree": 0}, "on_each_pair's_order": {"agree": 2, "disagree": 0, "too_close_to_tell": 1}, "mean_difference": -0.107, "mean_absolute_difference_as_percent_of_the_mean_size": 28.1, "mean_absolute_difference_in_changes_between_members_as_percent_of_their_mean_size": 57.1}, "rev-vdW-DF2 against r²SCAN+rVV10": {"on_each_member's_sign": {"agree": 3, "disagree": 0}, "on_each_pair's_order": {"agree": 2, "disagree": 0, "too_close_to_tell": 1}, "mean_difference": 0.06, "mean_absolute_difference_as_percent_of_the_mean_size": 15.8, "mean_absolute_difference_in_changes_between_members_as_percent_of_their_mean_size": 28.6}, "RPBE against r²SCAN+rVV10": {"on_each_member's_sign": {"agree": 0, "disagree": 3}, "on_each_pair's_order": {"agree": 0, "disagree": 2, "too_close_to_tell": 1}, "mean_difference": 0.53, "mean_absolute_difference_as_percent_of_the_mean_size": 139.5, "mean_absolute_difference_in_changes_between_members_as_percent_of_their_mean_size": 214.3}}}, {"quantity": "the reaction energy, in eV", "methods_and_checks": ["Plane-wave PAW DFT on slabs in the DFT code, with no zero-point terms. A learned potential proposed the structures, r²SCAN+rVV10 converged them, and any other method is a single point on those. This sort of step missed our check against measurements. Against 3 measured activation energies of hydrides' and HCl's sticking on Si(001) and Ge(001), with zero-point terms added and the lowest of our mechanisms for each, r²SCAN+rVV10 was off by 0.33 eV on average (98% of their mean size), and too low in each. On the same structures the error was 0.26 eV (77%) in HSE06-D3(BJ), 0.21 eV (62%) in rev-vdW-DF2, 0.19 eV (57%) in RPBE. An apparent activation energy of sticking is only a rough measure of the saddle's energy from the gas. RPBE has no dispersion term, so can put a state that dispersion binds, as it does a large adsorbed molecule, far too high. The methods' agreement is therefore also counted without it."], "members": [{"member": "Si", "r²SCAN+rVV10": -1.64, "HSE06-D3(BJ)": -1.71, "rev-vdW-DF2": -1.31, "RPBE": -0.94}, {"member": "Si₀.₅Ge₀.₅", "r²SCAN+rVV10": -1.53, "HSE06-D3(BJ)": -1.6, "rev-vdW-DF2": -1.16, "RPBE": -0.8}, {"member": "Si₀.₇₅Ge₀.₂₅", "r²SCAN+rVV10": -1.59, "HSE06-D3(BJ)": -1.66, "rev-vdW-DF2": -1.26, "RPBE": -0.89}], "agreement": {"margin": 0.03, "all methods but RPBE": {"on_each_member's_sign": {"agree": 3, "disagree": 0}, "on_each_pair's_order": {"agree": 3, "disagree": 0}}, "all methods": {"on_each_member's_sign": {"agree": 3, "disagree": 0}, "on_each_pair's_order": {"agree": 3, "disagree": 0}}, "HSE06-D3(BJ) against r²SCAN+rVV10": {"on_each_member's_sign": {"agree": 3, "disagree": 0}, "on_each_pair's_order": {"agree": 3, "disagree": 0}, "mean_difference": -0.07, "mean_absolute_difference_as_percent_of_the_mean_size": 4.4, "mean_absolute_difference_in_changes_between_members_as_percent_of_their_mean_size": 0.0}, "rev-vdW-DF2 against r²SCAN+rVV10": {"on_each_member's_sign": {"agree": 3, "disagree": 0}, "on_each_pair's_order": {"agree": 3, "disagree": 0}, "mean_difference": 0.343, "mean_absolute_difference_as_percent_of_the_mean_size": 21.6, "mean_absolute_difference_in_changes_between_members_as_percent_of_their_mean_size": 36.4}, "RPBE against r²SCAN+rVV10": {"on_each_member's_sign": {"agree": 3, "disagree": 0}, "on_each_pair's_order": {"agree": 3, "disagree": 0}, "mean_difference": 0.71, "mean_absolute_difference_as_percent_of_the_mean_size": 44.7, "mean_absolute_difference_in_changes_between_members_as_percent_of_their_mean_size": 27.3}}}]}